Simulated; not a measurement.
{"formula": "Er3Ni19B10", "space_group": "C2/m", "property": "electric field gradients and quadrupole couplings", "method": {"name": "r²SCAN", "program": "our DFT code", "known_error": "In our tests on 74 crystals, 83 quadrupole couplings of various elements lay typically 10% from the measured ones, and within 25% four times in five, though small ones can be far off."}, "notes": ["The gradients are for atoms at rest. Vzz is the tensor's principal value of largest size. A coupling is the size of eQVzz/h, for the isotope's tabulated quadrupole moment Q (Stone, IAEA, INDC(NDS)-0833, 2021). A site's number counts its element's sites in the structure's order.", "In our tests on five metals of lanthanides with 4f in the core, each relaxed in both codes, our DFT code's and VASP's gradients at atoms other than the lanthanide and Pt differed by up to a quarter, and small ones and their asymmetries by more.", "Any hyperfine field from the 4f moments of Er is left out.", "The remaining notes are on the crystal's structure and ground state.", "Er is calculated as trivalent, with its 4f electrons held in the core, so their moment and levels are left out. Its PAW file is pslibrary's, regenerated with an added f projector that was set by agreement with VASP."], "caution": "Some of these results are doubtful; see the notes after them.", "values": {"sites": {"Er1": {"Vzz_1e21_V_per_m2": null}, "Er2": {"Vzz_1e21_V_per_m2": null}, "Ni1": {"Vzz_1e21_V_per_m2": -2.56, "asymmetry": 0.58, "isotope": "61Ni", "quadrupole_coupling_size_MHz": 10.0, "highest_NQR_line_MHz": 5.29}, "Ni2": {"Vzz_1e21_V_per_m2": 1.9, "asymmetry": 0.23, "isotope": "61Ni", "quadrupole_coupling_size_MHz": 7.46, "highest_NQR_line_MHz": 3.76}, "Ni3": {"Vzz_1e21_V_per_m2": -1.84, "asymmetry": 0.32, "isotope": "61Ni", "quadrupole_coupling_size_MHz": 7.2, "highest_NQR_line_MHz": 3.66}, "Ni4": {"Vzz_1e21_V_per_m2": -4.24, "asymmetry": 0.25, "isotope": "61Ni", "quadrupole_coupling_size_MHz": 16.6, "highest_NQR_line_MHz": 8.38}, "Ni5": {"Vzz_1e21_V_per_m2": 2.89, "asymmetry": 0.31, "isotope": "61Ni", "quadrupole_coupling_size_MHz": 11.3, "highest_NQR_line_MHz": 5.76}, "Ni6": {"Vzz_1e21_V_per_m2": 2.92, "asymmetry": 0.4, "isotope": "61Ni", "quadrupole_coupling_size_MHz": 11.4, "highest_NQR_line_MHz": 5.87}, "Ni7": {"Vzz_1e21_V_per_m2": -1.63, "asymmetry": 0.42, "isotope": "61Ni", "quadrupole_coupling_size_MHz": 6.37, "highest_NQR_line_MHz": 3.28}, "B1": {"Vzz_1e21_V_per_m2": -0.61, "asymmetry": 0.24, "Vzz_axis": "at 90° to its shortest bond (to B)", "isotope": "11B", "quadrupole_coupling_size_MHz": 0.597, "highest_NQR_line_MHz": 0.301}, "B2": {"Vzz_1e21_V_per_m2": -0.53, "asymmetry": 0.98, "isotope": "11B", "quadrupole_coupling_size_MHz": 0.52, "highest_NQR_line_MHz": 0.299}, "B3": {"Vzz_1e21_V_per_m2": -0.26, "asymmetry": 0.24, "Vzz_axis": "at 88° to its shortest bond (to B)", "isotope": "11B", "quadrupole_coupling_size_MHz": 0.255, "highest_NQR_line_MHz": 0.129}}}, "structure": {"cell": {"a": 13.041, "b": 8.623, "c": 5.709, "beta": 91.44}, "sites": [["Er", "2a", 0, 0, 0], ["Er", "4i", 0.374, 0, 0.6139], ["Ni", "2c", 0, 0, 0.5], ["Ni", "4i", 0.1621, 0, 0.7041], ["Ni", "4i", 0.1828, 0, 0.2704], ["Ni", "4i", 0.3779, 0, 0.127], ["Ni", "8j", 0.0299, 0.2589, 0.6989], ["Ni", "8j", 0.1274, 0.2496, 0.074], ["Ni", "8j", 0.2185, 0.264, 0.6979], ["B", "4g", 0, 0.3838, 0], ["B", "8j", 0.1178, 0.1829, 0.4299], ["B", "8j", 0.246, 0.1045, 0.9743]], "relaxed_in": "r²SCAN", "starting_structure": "a calculated one from the Materials Project"}, "ground_state": {"method": "r²SCAN", "program": "our DFT code", "energy_above_hull_meV_per_atom": 0, "magnetic_order_without_4f_moments": "none"}, "notes_on_the_results": {"notes": ["In 10²¹ V/m², Vzz comes out as +7.19 (asymmetry 0.86) at Er1 and +12.4 (asymmetry 0.81) at Er2. That isn't given as a value, since the 4f electrons are frozen as a round shell, which leaves out their own gradient.", "By Löwdin's projections, B1's p orbital along the axis of Vzz holds 1.02 electrons, and the two across it 0.91 each on average; B2's p orbital along the axis of Vzz holds 1.00 electrons, and the two across it 0.96 each on average; B3's p orbital along the axis of Vzz holds 1.01 electrons, and the two across it 0.91 each on average. These counts move charge from anions to cations, so they compare only between sites with like neighbours, and to about 0.03 electron. In our tests an imbalance of under 0.2 electron followed the gradient poorly.", "The gradient at Ni1, Ni2, Ni3, Ni4, Ni5, Ni6 and Ni7 is less sure than the known error says. In our repeats of gradients over 0.3 × 10²¹ V/m² that passed our other checks, our DFT code's and VASP's sizes differed by over a quarter at 17 of 48 sites of Ni and 12 of 44 of Ir, against 4% of all others.", "At Ni1, Ni2, Ni3, Ni4, Ni5, Ni6 and Ni7, a coarser mesh of k-points may change the gradient by up to a quarter, or by 0.04 × 10²¹ V/m² where it is small.", "Where the asymmetry is near 1, Vzz's sign and axis say little."]}, "run_times": {"this_property": ["Our DFT code, r²SCAN single point with electric field gradients, 2 runs (32 atoms): 61 s (189 k-points) and 1.7 min (320 k-points) on 16 vCPUs (AMD EPYC).", "Our DFT code, r²SCAN single point (32 atoms, 288 k-points): 2.0 min on 16 vCPUs (AMD EPYC).", "Together these used 76 vCPU-minutes."]}}